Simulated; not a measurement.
{"formula": "Zr6NiSn2", "space_group": "P-62m", "property": "relaxed structure and formation energy", "method": {"name": "r²SCAN", "program": "dft", "known_error": "On alloys and other crystals with few anions or none in our tests, it missed measured formation enthalpies by 0.05 eV per atom and volumes by 1.5% on average. Its competing phases and elements may have used any of our builds. Put on one zero, their energies agreed within 0.13 meV per atom in nine of ten, but about one magnetic run in fifty ended in another state."}, "notes": ["A learned potential took the relaxation's first steps, and DFT finished it. No distortion of lower symmetry was looked for, except any that an order of spins or orbitals brings, so the crystal may be unstable against one.", "The values with spin–orbit coupling rest on a further run, with no atom moved. All the others leave it out.", "The hull is built from a list of measured and predicted phases of these elements, in the same method. Most of those were relaxed by a learned potential and then loosely by DFT, which in a few left the potential's cell as it was.", "In our tests the cohesive energies of 22 transition metals missed by 0.4 eV per atom on average, and a compound carries its elements' errors in proportion.", "The states at the Fermi level are averaged over about 0.1 eV.", "A label such as Zr1 counts that element's sites, in the structure's order.", "The formation energy is relative to ω-Zr (lower in r²SCAN than its usual form), ferromagnetic fcc Ni and grey Sn.", "Our list of phases has no other structure of this formula, so none was compared.", "The relaxed crystal is itself among the listed phases, one from the Materials Project.", "r²SCAN puts grey tin, the reference for Sn, about 0.1 eV per atom too far below white tin, the metal (against the real difference in Mehl et al., arXiv:2010.07168). So a metal's formation energy can be about 0.1 eV too high for each Sn atom, as our fit to measured intermetallics also finds, with a wide scatter. That changes its energy above the hull only where elemental Sn is a competing phase."], "values": {"formation_energy_eV_per_atom": -0.483, "energy_above_hull_meV_per_atom": 0, "cohesive_energy_eV_per_atom": 5.52, "band_gap_eV": 0.0, "states_at_fermi_level_per_eV_per_atom": 0.82, "unenhanced_sommerfeld_coefficient_mJ_per_K2_per_mol_of_atoms": 1.93, "density_g_per_cm3": 7.23, "volume_Å3_per_atom": 21.52, "magnetic_order": "none", "formation_energy_with_spin_orbit_eV_per_atom": -0.485, "band_gap_with_spin_orbit_eV": 0.0, "states_at_fermi_level_with_spin_orbit_per_eV_per_atom": 0.82, "dimensions_of_bonding": 3, "is_polar": false, "nearest_neighbours_Å": {"Zr–Ni": 2.62, "Zr–Sn": 3.01}, "neighbours": {"Zr1": "4 Sn at 3.01 Å, 1 Ni at 3.16 Å and 8 Zr (4 at 3.28, 2 at 3.36 and 2 at 3.56 Å)", "Zr2": "2 Ni at 2.62 Å (85° apart), 2 Sn at 3.07 Å and 10 Zr at 3.28 to 3.56 Å", "Ni": "9 Zr (6 at 2.62 and 3 at 3.16 Å)", "Sn": "9 Zr (6 at 3.01 and 3 at 3.07 Å) and 2 Sn at 3.56 Å"}, "shortest_distances_of_other_pairs_Å": {"Ni–Ni": 3.56}, "lowest_mixture_of_other_formulas": [{"formula": "Zr5Sn3", "space_group": "P6_3/mcm", "share_of_atoms": 0.593, "formation_energy_eV_per_atom": -0.633, "structure_is_from": "the Materials Project"}, {"formula": "Zr2Ni", "space_group": "I4/mcm", "share_of_atoms": 0.333, "formation_energy_eV_per_atom": -0.305, "structure_is_from": "the Materials Project"}, {"formula": "Zr", "share_of_atoms": 0.074}], "energy_above_that_mixture_meV_per_atom": -6}, "structure": {"cell": {"a": 7.93, "c": 3.556}, "sites": [["Zr", "3f", 0.3984, 0, 0], ["Zr", "3g", 0.7573, 0, 0.5], ["Ni", "1a", 0, 0, 0], ["Sn", "2d", "1/3", "2/3", 0.5]], "relaxed_in": "r²SCAN", "before_relaxation": {"source": "a calculated one from the Materials Project", "space_group": "P-62m", "cell": {"a": 7.947, "c": 3.544}, "sites": [["Zr", "3f", 0.3977, 0, 0], ["Zr", "3g", 0.7571, 0, 0.5], ["Ni", "1a", 0, 0, 0], ["Sn", "2d", "1/3", "2/3", 0.5]]}}, "notes_on_the_results": {"notes": ["No lower state came from starting with parallel or opposed spins."]}, "run_times": {"relaxation_and_ground_state": ["The learned potential PET-OMat, first guess at the structure, which DFT may not use (9 atoms): 11 s on 4 vCPUs (AMD EPYC).", "r²SCAN single point, 10 runs (9 atoms): from 12 s (250 k-points, light settings) to 37 s (250 k-points, spin-polarised, light settings) on 4 vCPUs (AMD EPYC), summing to 4.0 min.", "r²SCAN single point, 2 runs (18 atoms, spin-polarised, light settings): 17 s (5×5×5 k-mesh) and 35 s (180 k-points) on 16 vCPUs (AMD EPYC).", "r²SCAN relaxation (9 atoms, 275 k-points, 5 steps): 24 s on 4 vCPUs (AMD EPYC).", "r²SCAN single point with band energies (9 atoms, 275 k-points, bands at 132 k-points): 14 s on 16 vCPUs (AMD EPYC).", "r²SCAN single point with density of states (9 atoms, 128 k-points, 1,024-point k-mesh for the density of states): 23 s on 4 vCPUs (AMD EPYC).", "r²SCAN+SOC single point with density of states (9 atoms, 128 k-points, 1,024-point k-mesh for the density of states): 31 s on 16 vCPUs (AMD EPYC).", "Together these used 46 vCPU-minutes."]}}